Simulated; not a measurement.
{"formula": "Li2ScPaTe4", "space_group": "P2/m", "property": "plasma frequency and Fermi velocity", "method": {"name": "r²SCAN+rVV10", "program": "The DFT code and BoltzTraP2 26.3.1", "known_error": "In our tests on 28 metals, its plasma frequencies missed the measured ones by 13% in the median and were mostly too high, most of all in the magnets Fe and FeSn, at 1.7 and 2.6 times the measured."}, "notes": ["BoltzTraP2 interpolated the bands from 990 irreducible k-points. The sums over the Fermi surface are at 300 K, without spin–orbit coupling. The plasma frequency is Drude's, unscreened. All electrons are taken to have one mean free path λ, which isn't calculated. Correlations that make electrons heavier are left out.", "In reality an actinide's 5f bands are much changed by spin–orbit coupling and by correlation, which are left out, so these figures are only a rough guide wherever those bands reach the Fermi level.", "These are the figures of the magnetic order that is given, and can change much with that order.", "The remaining notes are on the crystal's structure and ground state.", "Few compounds of Pa have been made, so a missing competing phase is likelier than usual.", "A partly filled 5f shell has several states in r²SCAN, and a calculation can end in one that is up to 0.1 eV per atom above the lowest, with another gap and another ranking of the magnetic orders. In our tests, r²SCAN's volumes for metals with moments on uranium, plutonium or americium ran from 6% too small to 15% too large.", "The ground state's moments on protactinium are the spins alone, without the orbital moments that spin–orbit coupling brings. The real moments on protactinium, and their order, may be quite different, and in many such metals they vanish.", "DFT can miss strong correlation in the 5f bands of protactinium, so the real states at the Fermi level may be quite different.", "r²SCAN+rVV10 can give a metal moments that are too large, or that the real one lacks, and can choose the wrong order."], "values": {"plasma_frequency_eV": 1.1, "rms_fermi_velocity_1e5_m_per_s": 1.99, "resistivity_times_mean_free_path_1e-16_ohm_m2": 84.8, "lowest_plasma_frequency_eV": 0.28, "highest_plasma_frequency_eV": 1.52, "resistivity_times_mean_free_path_along_best_axis_1e-16_ohm_m2": 46.2, "resistivity_times_mean_free_path_along_worst_axis_1e-16_ohm_m2": null}, "structure": {"cell": {"a": 7.354, "b": 4.17, "c": 7.486, "beta": 108.36}, "sites": [["Li", "1a", 0, 0, 0], ["Li", "1e", 0.5, 0.5, 0], ["Sc", "1f", 0, 0.5, 0.5], ["Pa", "1g", 0.5, 0, 0.5], ["Te", "2m", 0.2371, 0, 0.7489], ["Te", "2n", 0.2336, 0.5, 0.2395]], "relaxed_in": "r²SCAN+rVV10", "starting_structure": "a calculated one from the Alexandria database"}, "ground_state": {"method": "r²SCAN+rVV10", "program": "dft", "energy_above_hull_meV_per_atom": 37, "magnetic_order": "antiferromagnetic"}, "notes_on_the_results": {"notes": ["The plasma frequency is 1.52 eV along a, 1.10 along b and 0.28 normal to the ab plane, with a root mean square of 1.10. On their own k-mesh, these sums have 0.32 states per eV and atom at the Fermi level.", "The resistivity times λ is 46.2 × 10⁻¹⁶ Ω m² along a, 77.2 along b and 1300 normal to the ab plane, with a harmonic mean of 84.8. A product of over 999 isn't given as a value, since it is only rough, and the k-mesh's noise can make it far too low.", "The remaining notes are on the crystal's structure and ground state.", "Spin–orbit coupling takes the ground state's density of states at the Fermi level from 0.33 to 0.42 per eV per atom."]}, "run_times": {"this_property": ["r²SCAN+rVV10 single point with band energies, 8 runs (16 atoms, 224 k-points, spin-polarised): from 36 s (bands at 60 k-points) to 2.8 min (bands at 357 k-points) on 16 vCPUs (Intel Xeon), summing to 12 min.", "BoltzTraP2, band interpolation and Boltzmann transport, 4 runs (16 atoms, 12 bands): from 2 s (60 irreducible k-points) to 5 s (990 irreducible k-points) on 4 vCPUs (AMD EPYC), summing to 12 s.", "Together these used 3.3 vCPU-hours."]}}